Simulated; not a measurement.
{"formula": "SrCu4Sb2", "space_group": "R-3m", "property": "optical response and colour of a metal", "method": {"name": "r²SCAN", "program": "dft", "known_error": "In our tests on 21 metals, its reflectance near 633 nm missed the measured one by 4 percentage points in the median, but by 19 to 28 in copper, TiN and AuAl₂, and in an earlier test by 38 in VN."}, "notes": ["The spectrum is that of independent particles, without local fields or spin–orbit coupling. The free electrons' damping isn't calculated, but taken as 0.1 eV. The transitions between bands are smeared by 0.1 eV, and their lifetimes, which would smooth peaks and dips, are left out.", "A reflectance is a flat surface's at normal incidence, and the colour is that of its mirror reflection in daylight. They and ε are means over polarisations. The film is free-standing and has that mean ε, and the sunlight is AM1.5G. The sphere is far smaller than the wavelength, and a value for a range is a mean over photon energy.", "r²SCAN puts the filled d bands of Cu too high, so any transitions from them begin too low, in a true metal by some tenths of an eV.", "The lowest plasmon is taken as the first energy at which ε₁ rises through zero with an ε₂ under 2, or under 5 if that zero is sharp. The strongest peak of energy loss can lie far higher. Over 8 eV ε₁ often grazes zero, so the plasmon can be many eV wide, and another zero could have counted. Its energy hasn't been tested against measurement."], "structure": {"cell": {"a": 4.344, "c": 24.938}, "sites": [["Sr", "3a", 0, 0, 0], ["Cu", "6c", 0, 0, 0.1413], ["Cu", "6c", 0, 0, 0.4478], ["Sb", "6c", 0, 0, 0.2468]], "relaxed_in": "r²SCAN", "starting_structure": "a calculated one from the Alexandria database"}, "values": {"unscreened_plasma_energy_of_free_electrons_eV": 3.55, "least_unscreened_plasma_energy_over_polarisations_eV": 3.12, "polarisation_of_plasmon_and_onset": "across c", "lowest_plasmon_eV": 13.22, "interband_onset_eV": null, "reflectance_percent": {"450 nm": 46, "550 nm": 48, "633 nm": 46, "650 nm": 46}, "permittivity_at_633_nm": {"ε1": 10, "ε2": 17}, "interband_ε2": {"0.5 eV": 9.6, "0.75 eV": 11, "1 eV": 7.7, "1.25 eV": 7.0, "1.5 eV": 11, "2 eV": 17, "3 eV": 14, "5 eV": 7.8}, "colour_CIELAB": {"L*": 74, "a*": -1, "b*": 1, "C*": 2}, "sunlight_absorbed_by_an_opaque_piece_percent": 55, "daylight_through_a_10_nm_film_percent": 25, "width_of_hyperbolic_range_eV": 0.0, "absorption_of_a_small_sphere_in_water_um2_per_um3": {"400 to 700 nm": 13, "700 to 1350 nm": 5.6}, "mean_interband_ε2_from_800_to_2500_nm": 8.8}, "ground_state": {"method": "r²SCAN", "program": "dft", "energy_above_hull_meV_per_atom": 64, "magnetic_order": "none"}, "notes_on_the_results": {"notes": ["The free electrons' plasma energy is 3.55 eV (3.7 across c and 3.1 along c). The plasmon is given for light polarised across c, where the crystal conducts best. That polarisation's ε₁ first rises through zero at 1.03 eV, but with an ε₂ of 9.5 that is too damped to count as a plasmon. The lowest zero that is sharp, or has little loss, is the plasmon at 13.22 eV.", "Up to 8 eV, the mean ε₂ of the transitions between bands has a local peak of 19 at 2.2 eV. For light polarised across c, the ε₂ of the transitions between bands is already over 1 at 0.3 eV, the lowest energy that is looked at, so no onset is given. A clear window, in which it stays under 1 just above the plasmon, is looked for only where the plasmon lies under 5 eV.", "Between 0.5 and 5 eV, a small sphere of it in water absorbs with its most prominent peak at 1.01 eV, where its cross-section for each volume is 8.3 μm² per μm³ and ε is −0.78 + 9.8i for the polarisation that absorbs most. By 5 eV that cross-section has risen further, to 63. The sphere's plasmon needs ε₁ near −3.5 and a small ε₂.", "From 2.88 eV to 4.47 eV, ε₁ is negative for one polarisation and positive for another, and that is the widest of several such stretches. But to count as hyperbolic it has to be larger in size than ε₂ in both, and no such range is 0.05 eV wide. Within that stretch it comes nearest at 3.88 eV, where ε is −2.0 + 10i across c and 2.5 + 12i along c."]}, "run_times": {"this_property": ["r²SCAN single point with independent-particle optics (7 atoms, 500 k-points, 104 bands, k·p interpolation between the k-points): 97 s on 4 vCPUs (Intel Xeon)."]}}